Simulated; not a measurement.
{"step": "SiH2I2* → SiH2I* + I*", "covered_by": "PF3*, 3 in the cell, or 3.1 a nm²", "face": "CsCl-type RuSi(110)", "about": "Part of a network of reactions for the thermal atomic layer deposition of RuSi on itself. The slab was cut from the crystal at rev-vdW-DF2's lattice (a = 2.931 Å), and is 6.3 Å thick, with its lowest 50% of atoms held and Ru and Si outermost. In rev-vdW-DF2 it had the lowest surface energy of 8 endings of 5 low-index faces that aren't polar, each in its smallest cell, at chemical potentials midway between those of the film's equilibria with its two neighbouring solids. In rev-vdW-DF2's tests of this slab with Cl, CO and an adatom, a finer k-mesh than the energies' moved an energy of adsorption by up to 0.03 eV (1.5%), a wider cell (where the site was the same) by 0.02 eV (1.1%), and more held layers by 0.04 eV (2.2%), where the percentages are of those energies' mean size. The film is taken to be this form of the crystal, though it may grow in another, or be amorphous.", "method": "Plane-wave PAW DFT in our DFT code. rev-vdW-DF2 made the structures and vibrations, from starts that learned potentials proposed, and r²SCAN+rVV10, optB88-vdW and RPBE are single points on those structures. optB88-vdW is close kin to rev-vdW-DF2, so their agreement shows little. RPBE has no dispersion, so it binds large fragments too weakly, to the slab and to each other. A star marks what is adsorbed. Energies are electronic, with no zero-point energy unless they say so. PET-MAD ran with D3 dispersion. The slab is Ru32Si32, with its lowest 32 atoms held, in a cell of 0.97 nm² by 22.5 Å, with a dipole correction. Its k-mesh is 2×2 shifted for structures and 3×3 for energies, which are extrapolated from a Gaussian smearing of 0.2 eV. Each energy had a search for lower electronic states. rev-vdW-DF2's also tested for a magnet, and the other methods have spin only where it found one. In a bond or a structure the slab's atoms are marked (s) and the layer's (l), and z is from the slab's highest atom under the layer alone. Atoms count as bonded within 1.22 times the sum of their covalent radii plus 0.1 Å, and hollows of different stacking aren't told apart. Wavenumbers are with the slab held still, so by the reduced mass the stretch of a bond to one of its atoms is too low, by up to about half where that atom is much the lighter. The layer is held still too, so the stretch of a heavy atom's bond to one of its light atoms can be several times too low. The layer's copies are spectators, and whatever the equation names is added to them. Every structure has that same count, which stay whole on the slab but are arranged anew, and its energy is taken against the layer alone, as its own search arranged it, which needn't be the lowest way. What is added can squeeze the spectators into the rest of a small cell, which can cost more than on a wide face at this coverage. Only a metal atom that is added, bare or in a complex, may bond to spectators, and not if one of its ligands is their like. Any other bond to one counts as another species, and so as another step. Whether such a layer would form, or last at a process's temperature, isn't tested here. Each reactant and product is at its lowest found, in a cell of its own with the whole layer. But SiH2I2* was sought by landing the free molecule, so a lower form may lie behind a barrier. A path may pass through such a form, and the values still count from the given one.", "the_layer_alone_in_rev-vdW-DF2": {"copies_by_their_bonds": {"P to 1 Ru": 3}}, "search": "The learned potential PET-MAD began 36 scans and 80 guesses with the bonds half made, tried tops in 32 further arrangements of the spectators, and refined the lowest. DFT tried 2 of its lowest paths, and a lower one may exist. Moves between sites, of the spectators too, are taken to be faster than the step.", "known_errors": ["Against 15 barriers of small molecules on Ru, Rh, Ir and NiAl, derived from measurements (three are those of functionals that match molecular beams, one of them RPBE), the mean absolute error was 0.41 eV (46% of the mean size) in rev-vdW-DF2, 0.50 (55%) in r²SCAN+rVV10, 0.35 (39%) in optB88-vdW and 0.16 (18%) in RPBE. On average rev-vdW-DF2 put the 7 from the gas 0.56 eV (77%) too low, the 5 splittings on the surface 0.29 eV (31%) too low and the 3 recombinations 0.28 eV (22%) too high. In rev-vdW-DF2, 29 differences between them of over 0.2 eV (0.87 on average) were 58% off, and 86% had the right sign. So rev-vdW-DF2 missed our pass mark (0.2 eV and 25%, with differences under 50% off and 85% right in sign). RPBE met it. Trends between faces are barely tested. No measured case had a halogen, a precursor or a large ligand, or was on Mo or a silicide.", "That check is of clean faces. Among spectators only two values were checked, water's binding among O on Ru and CO's barrier to burning among O on Rh (with 0.44 of a layer, against the measured 0.5), and the mean absolute error was 0.18 eV (20% of the mean size) in rev-vdW-DF2, 0.33 (37%) in r²SCAN+rVV10, 0.18 (21%) in optB88-vdW and 0.27 (30%) in RPBE. These are too few for a pass.", "A lower arrangement may exist. A fragment that is no step's reactant has seldom had such a start.", "Of 161 random states and tops on covered faces, a search twice as long from another seed found one lower by over 0.1 eV for 29 (18%), by 1.12 eV at most, and only a higher one for 25. It found one for 1 of the 2 that had none.", "In 14 random cases with no spin in the narrower cells, VASP's r²SCAN+rVV10 gave the saddles' heights over their two ends within 0.008 eV of this program's on average (1.0% of their mean size), and 0.04 eV at worst."], "outcome": "The top is a saddle that was converged on DFT's forces, with a negative curvature along its mode. DFT relaxations from its two sides gave the structures before and after it. Those could stop at 0.05 eV/Å, so either may be a shelf and no true minimum. The Si–I distance is already 3.44 Å in the minimum before this saddle, which is past what counts as a bond. ", "reaction_energy_eV": {"covered": {"rev-vdW-DF2": -1.41, "r²SCAN+rVV10": -1.37, "optB88-vdW": -1.46, "RPBE": -1.39, "range": "0.09 eV, 6% of their mean size (0.09 eV without RPBE)", "signs": "agree"}, "clean": {"rev-vdW-DF2": -0.68, "r²SCAN+rVV10": -0.62, "optB88-vdW": -0.76, "RPBE": -0.48}}, "entrance": "PET-MAD pressed the molecule through the layer onto the slab and lifted it off in several ways, and DFT relaxed only the highest point of the lowest one or two, with the height of its centre held and springs that keep its bonds from stretching far, which can raise it. A point whose layer then moved by over 0.8 Å is passed over, so the easiest way in may be lower. It lay 3.6 Å from the slab, and at -0.45 eV against the free molecule in rev-vdW-DF2. So no clear barrier over the gas was seen, but the potential may hide one further in. The layer moved by up to 0.7 Å in that relaxation, so a point further in may lie higher.", "in_rev-vdW-DF2": {"apart": {"SiH2I2*": "Si to 1 Ru; H to 1 Ru; I to 1 Ru", "I*": "I to 2 Ru", "SiH2I*": "Si to 1 Ru; I to 1 Ru"}, "along_the_path": {"before": {"eV_against_the_top_on_the_structures_mesh": -0.15, "parting_Si2–I5_Å": 3.44, "bonded": "Si to 2 Ru and 1 Si; H to 1 Ru; I to 1 Ru"}, "top": {"eV_against_the_top_on_the_structures_mesh": 0.0, "parting_Si2–I5_Å": 4.21, "bonded": "Si to 2 Ru and 1 Si; H to 1 Ru; I to 1 Ru and 1 Si"}, "after": {"eV_against_the_top_on_the_structures_mesh": -0.02, "parting_Si2–I5_Å": 4.13, "bonded": "Si to 2 Ru and 1 Si; H to 1 Ru; I to 1 Ru and 1 Si"}}, "at_the_top": {"bonds_to_the_slab_Å": {"Si2–Ru(s)": [2.41, 2.67], "Si2–Si(s)": [2.64], "H4–Ru(s)": [1.77], "I5–Si(s)": [2.82], "I5–Ru(s)": [2.84]}, "own_bonds_Å": {"I1–Si2": 2.49, "Si2–H3": 1.52, "Si2–H4": 1.66}, "bader_charge_e": -0.2, "bader_charges_e": {"I1": -0.38, "Si2": 1.52, "H3": -0.64, "H4": -0.48, "I5": -0.22}, "work_function_eV": {"the_layer_alone": 5.3, "with_it": 5.29}, "wavenumbers_cm-1": "27 39 52 82 87 108 206 221 387 466 737 759 1313 1460 1981", "to_the_nearest_spectators_Å": ["I1–F(l) 3.11", "I5–F(l) 3.11", "Si2–F(l) 3.11"], "structure_Å": "I1 0.00 0.00 4.26; Si2 -0.55 0.30 1.85; H3 -1.95 0.82 2.11; H4 -1.02 -1.27 1.60; I5 3.04 2.43 2.39; Si(s) -1.99 1.17 -0.19; Ru(s) 0.52 0.99 -0.20; Ru(s) -1.04 -1.39 -0.17; Si(s) 3.11 1.04 -0.06; Ru(s) 2.26 3.43 -0.15; F(l) 2.66 -0.85 2.89; F(l) 2.76 5.46 3.06; F(l) -1.07 3.20 2.81"}}, "notes": ["The clean face's top is no saddle.", "Where a top lies below the reactants or the products, the barrier is only the rise to the higher of those.", "In RPBE the reactant lies above the free molecule at this structure, so barriers and rates from that state mean little there."], "doubts": ["Some of these results are doubtful; see the notes after them."], "notes_on_the_results": {"doubts": ["On PET-MAD 41 of 56 starts of SiH2I2* broke up, so it may split where it reaches the slab, as most of those starts put it in a ready hole in the layer. Its state is only the lowest that stayed whole.", "On PET-MAD 80 of 112 starts of SiH2I2* on the clean face broke up, so it may split as it lands. Its state is only the lowest that stayed whole.", "On a rigid slab the saddle has no imaginary mode, so its lowest one is left out of the rates.", "In rev-vdW-DF2 the minimum just after the top is shallow, and lies about 1.03 eV above the products' own states. The way on from there wasn't followed, so the barrier may be too low."]}, "run_times": ["a search for a fragment's layers with the learned potential PET-MAD (96 atoms): 1,677 s on 16 vCPUs (AMD EPYC).", "anneals by molecular dynamics, and relaxations with a learned potential, and not DFT (76 atoms): 158 s on one shared H100.", "relaxations with a learned potential, and not DFT (76 atoms): 2 s on one shared H100.", "rev-vdW-DF2 relaxation of a slab in our DFT code, 5 runs (76 atoms): 56 to 220 s each on 16 vCPUs (AMD EPYC, Intel Xeon).", "rev-vdW-DF2 single point on a slab in our DFT code, with a search for lower electronic states, 3 runs (76 to 81 atoms): 17 to 267 s each on 16 vCPUs (AMD EPYC, Intel Xeon).", "a search for a fragment's poses with the learned potential PET-MAD (69 atoms): 579 s on 16 vCPUs (Intel Xeon).", "a search for a step's saddles with the learned potential PET-MAD, 2 runs (69 to 81 atoms): 1,098 to 2,713 s each on 16 vCPUs (AMD EPYC, Intel Xeon).", "a search for a fragment's poses among spectators with the learned potential PET-MAD (81 atoms): 575 s on 16 vCPUs (AMD EPYC).", "rev-vdW-DF2 search for a saddle and its ends in our DFT code, with the learned potential PET-MAD choosing the steps, 4 runs (81 atoms): 240 to 3,556 s each on 16 vCPUs (AMD EPYC, Intel Xeon).", "r²SCAN+rVV10 single point on a slab in our DFT code, with a search for lower electronic states, 2 runs (76 to 81 atoms): 152 to 160 s each on 16 vCPUs (AMD EPYC, Intel Xeon).", "optB88-vdW single point on a slab in our DFT code, with a search for lower electronic states, 2 runs (76 to 81 atoms): 33 to 138 s each on 16 vCPUs (AMD EPYC, Intel Xeon).", "RPBE single point on a slab in our DFT code, with a search for lower electronic states, 2 runs (76 to 81 atoms): 33 to 37 s each on 16 vCPUs (AMD EPYC, Intel Xeon).", "rev-vdW-DF2 force constants of an adsorbate by finite differences in our DFT code (81 atoms): 239 s on 16 vCPUs (AMD EPYC)."]}